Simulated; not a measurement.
{"formula": "MoSe2", "space_group": "P6_3/mmc", "property": "the elastic constants, and the bulk, shear and Young's moduli", "method": {"name": "small strains, starting from the crystal as relaxed in revPBE", "program": "our DFT code", "run_in": "revPBE", "as_run": ["Our DFT code strained the relaxed crystal, in revPBE."], "by_quantity": ["elastic constant C₁₁, elastic constant C₁₂, elastic constant C₁₃, elastic constant C₃₃, elastic constant C₄₄, elastic constant C₆₆: revPBE; from a calculation that gave no moduli"], "in_general": "The cell is strained slightly along each independent direction, its atoms are relaxed, and the elastic constants are read from the stresses, in the ground state's own method and magnetic order. The moduli are Hill's means for a dense polycrystal at 0 K. They say how a perfect crystal gives at first, and nothing of when it yields or breaks. Our DFT code, VASP or ABINIT gives the forces and stresses, and our own scripts fit the constants to them. Outside our DFT code they also relax the atoms, and they correct VASP's stress for its cutoff."}, "notes": ["Our DFT code strained the relaxed crystal, in revPBE."], "caution": "Some of these results are doubtful; see the notes after them.", "values": {"bulk_modulus_in_GPa": null, "shear_modulus_in_GPa": null, "Young's_modulus_in_GPa": null}, "structure": {"cell": {"a": 3.342, "c": 19.193}, "sites": [["Mo", "2c", "1/3", "2/3", 0.25], ["Se", "4f", "1/3", "2/3", 0.663]], "relaxed_in": "revPBE", "starting_structure": "a calculated one from the Materials Project"}, "notes_on_the_results": {"notes": ["Elastic constants in GPa (atoms relaxed under strains of about 1%, x along a and y in the plane of a and b): C₁₁ = 110, C₁₂ = 25.5, C₁₃ = 0.0, C₃₃ = 0.2, C₄₄ = 0.0.", "No moduli are given, since the strain ε₃ costs too little to tell whether the crystal is mechanically stable."], "on_the_method": {"caveats": ["Its layers, chains or molecules are all but unbound in this functional, so its volume probably depends on where the relaxation stopped."]}}, "run_times": {"this_calculation": ["Our DFT code, revPBE relaxation in a fixed cell for the elastic constants, 5 runs (6 atoms, 162 k-points): from 4 s (1 step) to 26 s (4 steps) on 4 vCPUs, summing to 94 s."]}}